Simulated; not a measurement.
{"formula": "BaSr2PbF8", "space_group": "I4/mmm", "property": "band gap's change with temperature", "method": {"name": "the non-adiabatic theory of Allen, Heine and Cardona, with r²SCAN's electrons and harmonic phonons from displaced atoms in a supercell, and a learned potential's thermal expansion", "program": "VASP 6.6.1, with our DFT code for the Born charges, the electronic permittivity and the expansion's effect on the gap; UPET 0.3.1 for the learned potentials; phonopy 4.13.0 to test the phonons; and our own scripts for the force constants, the longest polar waves, Fröhlich's estimate and the expansion", "known_error": "In our tests on tetrahedral group IV, III–V and II–VI semiconductors, 12 slopes near 300 K were typically 12% off measurement, mostly too gentle, and 15 zero-point shifts 40% off (most against the values in Miglio et al., arXiv:2011.12765), mostly too large in size, but other crystals may err far more: in LiH the method missed nearly all of the gap's measured fall from 0 to 300 K."}, "notes": ["Each shift, and each change of the cell, is from the static crystal, whose atoms are at rest. A band edge's shift is positive upward in energy. The edges' wave vectors are the ground state's, and a real or warm crystal may order its valleys otherwise. Excitons, spin–orbit coupling and the phonons' anharmonicity are left out.", "The thermal expansion is by the quasi-harmonic approximation to first order, in the learned potential PET-OMAD, on a structure that the potential relaxed and DFT didn't. Its strains are put on the cell that is given, and DFT gives their effect on the gap.", "Such potentials' expansions are typically 10 to 20% off measurement, and sometimes far more, and they often err on which axis expands more.", "The phonons were calculated in one supercell, of 96 atoms and with one wave vector for its electrons, and interpolated to a mesh of 12×12×12, with a correction for longer polar waves.", "A broadening of the levels by 20 meV leaves the polar phonons' part of the slope unsure by about 20%, and usually too steep.", "With Pb, spin–orbit coupling can change an edge and its shift.", "The real gap of some compounds of divalent Pb widens with warming. If this is such a crystal, even the slope's sign may be wrong. After our tests, and with our DFT code, this method gave PbTe +0.03 meV/K in all and −0.08 at a fixed lattice, against a measured +0.3 to +0.5 (quoted in arXiv:1809.02643).", "Fröhlich's binding, αħω, is what the field of the polar phonons alone would give a carrier at its band edge, and is only for comparison. Its mass is the square of the mean of √m over directions and over the edge's bands, a polar phonon's energy from the edge.", "A band edge's k is in the reciprocal vectors of the cell that is given.", "The gap at 300 K is the ground state's gap without spin–orbit coupling plus the shift, so it has that gap's error.", "The remaining notes are on the crystal's structure and ground state.", "Without spin–orbit coupling, the gap in r²SCAN of a halide of Tl or Pb is typically about 10% too narrow.", "With spin–orbit coupling a gap in r²SCAN is usually too narrow, so it needn't be nearer the real one than the gap without."], "caution": "Some of these results are doubtful; see the notes after them.", "values": {"slope_at_300_K_meV_per_K": -2.2, "zero_point_shift_meV": -921, "shift_at_300_K_meV": -1285, "change_from_0_to_300_K_meV": -364, "band_gap_at_300_K_in_r²SCAN_eV": 4.5, "by_vibrations_at_a_fixed_lattice": {"slope_at_300_K_meV_per_K": -2.2, "zero_point_shift_meV": -925, "shift_at_300_K_meV": -1291}, "by_thermal_expansion": {"slope_at_300_K_meV_per_K": 0.0, "zero_point_shift_meV": 4, "shift_at_300_K_meV": 5}, "valence_edge_at_a_fixed_lattice": {"at": "the zone-boundary point k = (0.5, 0.5, 0.5)", "slope_at_300_K_meV_per_K": 1.16, "zero_point_shift_meV": 536, "shift_at_300_K_meV": 726}, "conduction_edge_at_a_fixed_lattice": {"at": "the zone-boundary point k = (0.5, 0, 0.5)", "slope_at_300_K_meV_per_K": -1.04, "zero_point_shift_meV": -389, "shift_at_300_K_meV": -565}, "frohlich_coupling": {"hole": 13, "electron": 7.9}, "frohlich_binding_meV": {"hole": 549, "electron": 326}, "frohlich_mass_m_e": {"hole": 5.0, "electron": 1.8}, "mean_electronic_permittivity": 2.4, "mean_static_permittivity": 11.4, "mean_polar_phonon_meV": 41, "mean_phonon_meV": 24, "rms_displacement_along_one_axis_pm": {"F": {"0 K": 6.7, "300 K": 11.4}, "Sr": {"0 K": 4.0, "300 K": 8.8}, "Ba": {"0 K": 3.6, "300 K": 8.8}, "Pb": {"0 K": 3.4, "300 K": 9.2}}, "volume_change_in_a_learned_potential_percent": {"0 K": 0.95, "300 K": 2.4}, "axes_change_at_300_K_in_a_learned_potential_percent": {"a": 0.79, "c": 0.81}}, "structure": {"cell": {"a": 5.913, "c": 11.898}, "sites": [["Ba", "2a", 0, 0, 0], ["Sr", "4d", 0, 0.5, 0.25], ["Pb", "2b", 0, 0, 0.5], ["F", "16m", 0.2445, 0.2445, 0.3697]], "relaxed_in": "r²SCAN", "starting_structure": "a calculated one, made by putting other elements into a structure from the Materials Project or the Crystallography Open Database and relaxing it with the learned potential PET-OMat"}, "ground_state": {"method": "r²SCAN", "program": "our DFT code", "energy_above_hull_meV_per_atom": 10, "band_gap_eV": 5.79, "band_gap_with_spin_orbit_eV": 5.24, "magnetic_order": "none"}, "notes_on_the_results": {"notes": ["A second learned potential, PET-MAD, gives its own expansion, likewise of a structure that it relaxed, which moves the gap by +4 meV at 0 K and +6 meV at 300 K, with a slope of +0.006 meV/K.", "Halving that mesh moves the shifts at 0 and 300 K by 33 and 31 meV, and the slope by 0.01 meV/K.", "A hole couples so strongly that it may well trap itself, which this theory leaves out.", "An electron couples so strongly that it may well trap itself, which this theory leaves out.", "The valence edge's shift was taken 0.09 Å⁻¹ from it, at the nearest point that the sums' meshes hold, which makes it less sure.", "In VASP's runs for the vibrations, the gap between the wave vectors of the ground state's edges is 5.81 eV before any shift."]}, "run_times": {"this_property": ["Our DFT code, r²SCAN single point, 8 runs (12 atoms): from 11 s to 23 s (both of those: 200 k-points) on 4 vCPUs (Intel Xeon), summing to 2.3 min.", "Our DFT code, r²SCAN DFPT permittivity and Born charges with their ground state (12 atoms, 75 k-points, further k-points of its own for the field's response): 12 s on 16 vCPUs (Intel Xeon).", "The learned potential PET-OMAD, relaxation, and quasi-harmonic phonons in supercells (12-atom unit cell): 71 s on 4 vCPUs (AMD EPYC).", "Our DFT code, r²SCAN single point with band energies, 7 runs (12 atoms, 75 k-points, bands at 38 k-points): 13 to 26 s each on 4 vCPUs (Intel Xeon), summing to 2.4 min.", "The learned potential PET-MAD, relaxation, and quasi-harmonic phonons in supercells (12-atom unit cell): 1.9 min on 4 vCPUs (AMD EPYC)."]}}